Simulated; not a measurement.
{"formula": "HfOsGe", "space_group": "P-62m", "property": "Bader charges", "method": {"name": "r²SCAN, with Bader's analysis of the density", "program": "our DFT code", "known_error": "In our tests on over 100 crystals, our DFT code's and VASP's mean charges of an element differed by 0.01 e in the median, and by about 0.3 e at most, in perchlorates, where our DFT code's match a calculation with all the electrons."}, "notes": ["Sites are numbered by element in the order of the structure's list, and are given only where an element's atoms differ by 0.05 e or more.", "A Bader charge is not an oxidation state: in a salt it's usually smaller, and in an alloy it also counts how the atoms share the space.", "Our own script averages the atoms' charges, and gives any maximum of the density on a bond between two like atoms of a non-metal or metalloid to those atoms.", "Electrons between the atoms, as in an electride, count as an atom's unless the density has a maximum there.", "The values leave out spin–orbit coupling.", "The remaining notes are on the crystal's structure and ground state.", "A real form can lie above another if it is made at high pressure or temperature. DFT can also misrank two forms, as r²SCAN puts rutile above anatase, and hcp Co above bcc."], "values": {"mean_charges_e": {"Hf": 1.72, "Os": -1.09, "Ge": -0.64}, "charges_of_unlike_sites_e": {"Ge1": -0.03, "Ge2": -0.94}, "mean_basin_volumes_Å3": {"Hf": 13.0, "Os": 20.1, "Ge": 15.7}}, "structure": {"cell": {"a": 6.689, "c": 3.784}, "sites": [["Hf", "3f", 0.4163, 0, 0], ["Os", "3g", 0.7535, 0, 0.5], ["Ge", "1a", 0, 0, 0], ["Ge", "2d", "1/3", "2/3", 0.5]], "relaxed_in": "r²SCAN", "starting_structure": "a calculated one from the Materials Project"}, "ground_state": {"method": "r²SCAN", "program": "our DFT code", "energy_above_hull_meV_per_atom": 26, "magnetic_order": "none"}, "notes_on_the_results": {"notes": ["The remaining notes are on the crystal's structure and ground state.", "The crystal lies 26 meV per atom above another structure of this formula, one built by analogy with a form of HfOsSi, in space group Ima2."]}, "run_times": {"this_property": ["Our DFT code, r²SCAN single point with Bader charges (9 atoms, 832 k-points): 45 s on 4 vCPUs (AMD EPYC)."]}}